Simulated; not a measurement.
{"material": "amorphous SiO₂/largely crystalline HfO₂ with an oxide layer of 75% B and 25% Lu", "family": "dipole layers between amorphous silica and largely crystalline hafnia", "design": {"dopant": "Lu", "codopant": "B", "share": 75}, "added_cations_1e14_per_cm2": {"B": 5.44, "Lu": 1.81}, "method": "Learned potentials made this structure. NEP89 quenched the two films, and PET-MAD relaxed them, and then, with every mass set to 25 u, melted the middle of the stack at 5000 K, held it at 3200 K for 4.5 ps, cooled it to 1400 K in 9 ps and then to 100 K, and relaxed it. r²SCAN at 500 eV (PAW, Γ point, dipole correction) then relaxed it for up to 12 steps, towards 0.12 eV/Å. Atoms tagged 0 stayed where the potentials put them, and those tagged 2 moved as one body. The undoped stacks' and crystalline oxides' values were calculated beforehand in the DFT code, with the same PAW files. A threshold shift is the vacuum step of a blank, which is the same stack with a layer of HfO₂, less this stack's.", "check_against_measurements": "This method missed its check: for six elements, differences between mean shifts were 0.32 V off, where 0.25 was allowed and predicting no change gives 0.44. That supports a large change's direction, and not its size. The other quantities are unchecked. No measured shift was compared for B. No measured shift was compared for Lu.", "limits": "There is no silicon channel, gate metal or fixed charge, and the layer was put at the interface by hand. The potentials have no explicit long-range electrostatics. PET-MAD's energies favour large dipoles more than r²SCAN's do, so it probably exaggerates differences between layers. The slab's free faces can set its gap. The melt's height is fixed by an assumed volume for each oxide, which the added thickness mostly repeats.", "note": "This is one small glass. Its step scatters from glass to glass by 0.6 to 1.2 V, depending on the layer, so only the mean of many is a prediction. A state's shares are as the DFT code divides it among the atoms, and another division would give other shares.", "zero_of_the_shifts": "The blank only adds HfO₂ to HfO₂, which should shift nothing, yet its vacuum step lies 0.26 ± 0.05 V from that of the stack with no layer, for an unknown cause. So the zero of these shifts is unsure by about that much, and those from the blank were mostly more negative than the measured ones. This layer's mean shift is negative from the blank and positive from the stack with no layer, so the calculation doesn't show which way it moves a threshold.", "threshold_shift_of_all_cells_V": {"mean": -0.133, "standard_error": 0.079, "cells": 128, "mean_from_the_stack_with_no_layer": 0.132}, "r2SCAN": {"vacuum_step_hafnia_less_silica_eV": -2.831, "slab_gap_eV": 3.31, "highest_filled_state_shares": {"O": 0.93, "Si": 0.03, "Hf": 0.0, "Lu": 0.04, "B": 0.0}, "lowest_empty_state_shares": {"O": 0.4, "Si": 0.0, "Hf": 0.6, "Lu": 0.0, "B": 0.0}, "threshold_shift_V": 1.492, "largest_force_left_eV_per_angstrom": 0.159, "dopants": {"B": {"effective_coordination_number": 3.24, "oxygen_bond_angstrom": 1.402, "share_of_its_oxygens_on_Si": 0.39, "share_of_its_oxygens_on_Hf": 0.56}, "Lu": {"effective_coordination_number": 4.65, "oxygen_bond_angstrom": 2.179, "share_of_its_oxygens_on_Si": 0.45, "share_of_its_oxygens_on_Hf": 0.36}}, "Si_O_Si_bridges": 40, "oxygens_on_one_Si": 16, "O_O_bonds": 0}, "structure_from_the_learned_potentials": {"cell_angstrom": [10.5, 10.5, 29.0], "elements": "O Si O O O O Si O O O Si O O O Si O O Si O Si O Si O O O Si O Si Si O Si Si O O O O Si O O O O O Si O O O O O Si Si Si Si O O O O O O O O Si O O Si Si Si O O Si O Si O Hf O O O Hf Hf Hf O O O Hf Hf O O O Hf Hf O O Hf O O O O Hf O O Hf Hf Hf O O O O O O Hf O Hf O O O O O Hf O Hf Hf O Hf O Hf O O O O O O Hf O Hf O O O O O Hf Hf O O O O Lu O O B O B Lu B O B O O O O O O B B O O", "tags": "10101111011001011011101010001011110111000010000100101010010000010110110022222221112212211212111112211222112221112121212121212121221122121211121111111111111111111111", "positions_angstrom": [[4.992, 3.391, 11.476], [9.276, 6.598, 8.871], [1.484, 10.219, 10.5], [2.996, 5.014, 5.154], [9.039, 0.646, 17.784], [6.802, 7.345, 12.015], [9.684, 1.164, 16.373], [1.076, 5.767, 13.582], [1.563, 6.036, 6.885], [8.598, 6.176, 10.264], [0.162, 0.579, 10.895], [9.256, 2.443, 7.439], [2.486, 1.594, 8.878], [10.305, 7.593, 15.063], [8.118, 1.306, 7.328], [9.523, 0.572, 9.752], [4.826, 6.051, 12.381], [5.619, 5.34, 8.425], [3.659, 1.14, 11.071], [2.84, 0.378, 9.894], [0.768, 1.448, 16.589], [3.418, 9.474, 7.408], [2.0, 8.356, 13.795], [8.483, 7.932, 8.353], [0.183, 4.549, 11.381], [4.455, 5.193, 5.857], [5.246, 6.572, 5.495], [1.819, 4.564, 6.222], [3.539, 2.704, 11.572], [4.248, 5.209, 7.515], [4.184, 2.161, 14.365], [0.966, 3.511, 10.371], [9.611, 3.791, 13.83], [9.928, 0.093, 12.258], [0.328, 7.123, 8.818], [7.052, 4.753, 12.092], [1.224, 7.112, 14.512], [0.64, 2.097, 11.07], [0.644, 3.569, 8.726], [4.739, 2.2, 7.571], [10.146, 8.079, 6.443], [4.772, 8.794, 6.832], [8.31, 6.838, 11.709], [6.522, 4.073, 7.906], [7.016, 1.912, 6.294], [3.622, 9.763, 9.011], [6.17, 6.789, 7.953], [7.488, 10.24, 11.126], [5.922, 2.996, 6.815], [5.887, 7.631, 6.58], [7.99, 1.026, 10.217], [8.675, 8.676, 6.927], [5.732, 2.526, 14.142], [8.685, 10.321, 6.976], [2.562, 3.666, 10.682], [0.257, 4.085, 6.118], [2.465, 3.141, 6.743], [9.087, 6.067, 12.894], [2.119, 8.528, 7.261], [7.323, 1.287, 8.742], [10.026, 3.853, 7.572], [3.101, 0.407, 6.675], [5.366, 3.873, 5.555], [5.588, 4.894, 11.49], [0.922, 7.451, 7.324], [8.585, 9.654, 12.187], [7.946, 2.239, 11.243], [9.201, 5.213, 7.972], [10.312, 5.009, 12.906], [5.432, 5.422, 9.981], [3.167, 1.871, 7.423], [7.318, 8.254, 6.089], [9.706, 2.362, 22.316], [8.351, 9.366, 23.777], [3.1, 5.862, 23.787], [8.35, 5.861, 23.778], [9.718, 5.861, 22.31], [7.049, 4.109, 23.416], [9.718, 9.363, 22.308], [9.301, 6.091, 20.219], [7.726, 8.805, 15.911], [7.917, 4.587, 15.42], [1.804, 7.612, 23.417], [7.055, 7.612, 23.408], [1.715, 8.78, 19.088], [8.292, 0.626, 21.826], [5.901, 2.364, 23.845], [2.247, 2.569, 17.166], [7.497, 7.357, 19.904], [3.042, 4.104, 21.836], [9.392, 4.276, 18.137], [1.796, 0.614, 23.424], [7.942, 9.547, 13.677], [3.952, 8.352, 16.144], [9.124, 8.247, 11.653], [3.512, 6.668, 17.749], [6.661, 9.132, 17.63], [0.648, 2.362, 23.846], [5.571, 4.11, 22.032], [5.416, 2.129, 18.244], [2.467, 4.393, 19.695], [4.466, 5.862, 22.314], [0.322, 4.11, 22.033], [5.91, 5.867, 23.836], [3.947, 0.538, 14.468], [9.683, 9.306, 20.184], [3.054, 7.614, 21.832], [5.57, 0.616, 22.032], [4.454, 2.363, 22.323], [1.326, 4.294, 17.865], [2.964, 0.685, 19.738], [4.159, 5.782, 20.139], [5.911, 9.361, 23.838], [4.095, 9.435, 20.195], [5.581, 7.614, 22.02], [8.444, 7.738, 18.222], [7.049, 0.615, 23.415], [1.608, 6.248, 19.888], [4.465, 9.364, 22.316], [3.71, 9.13, 14.308], [3.092, 2.365, 23.805], [3.274, 7.675, 19.642], [8.293, 4.103, 21.828], [8.342, 3.908, 19.677], [0.659, 5.866, 23.84], [1.898, 2.406, 19.544], [3.1, 9.365, 23.788], [9.52, 2.322, 20.256], [0.322, 0.616, 22.033], [3.041, 0.626, 21.837], [5.272, 5.541, 18.238], [0.024, 6.343, 17.644], [1.797, 4.109, 23.423], [8.342, 2.364, 23.796], [4.495, 1.935, 20.118], [0.333, 7.613, 22.023], [6.528, 5.998, 16.626], [8.306, 7.614, 21.823], [8.555, 0.549, 19.679], [0.095, 7.503, 19.26], [5.703, 7.607, 18.705], [0.658, 9.359, 23.839], [3.194, 2.662, 13.146], [6.824, 5.414, 19.563], [8.897, 6.702, 16.212], [7.139, 9.546, 19.551], [5.028, 8.254, 13.228], [9.309, 3.823, 15.321], [10.24, 4.685, 15.988], [6.922, 4.69, 16.357], [7.507, 3.034, 13.091], [0.022, 4.853, 17.436], [3.952, 3.885, 18.346], [8.37, 9.614, 14.966], [2.257, 6.676, 15.749], [9.362, 10.478, 15.315], [6.018, 0.438, 17.409], [3.512, 1.113, 17.875], [6.285, 3.791, 17.208], [9.013, 2.501, 15.752], [5.548, 7.211, 12.542], [3.217, 7.244, 16.507], [7.13, 2.259, 19.338], [3.519, 2.836, 15.71]]}, "structure_after_r2SCAN": {"cell_angstrom": [10.5, 10.5, 29.0], "elements": "O Si O O O O Si O O O Si O O O Si O O Si O Si O Si O O O Si O Si Si O Si Si O O O O Si O O O O O Si O O O O O Si Si Si Si O O O O O O O O Si O O Si Si Si O O Si O Si O Hf O O O Hf Hf Hf O O O Hf Hf O O O Hf Hf O O Hf O O O O Hf O O Hf Hf Hf O O O O O O Hf O Hf O O O O O Hf O Hf Hf O Hf O Hf O O O O O O Hf O Hf O O O O O Hf Hf O O O O Lu O O B O B Lu B O B O O O O O O B B O O", "tags": "10101111011001011011101010001011110111000010000100101010010000010110110022222221112212211212111112211222112221112121212121212121221122121211121111111111111111111111", "positions_angstrom": [[5.071, 3.33, 11.417], [9.276, 6.598, 8.871], [1.501, 10.239, 10.511], [2.996, 5.014, 5.154], [9.31, 0.539, 17.563], [6.876, 7.265, 12.091], [9.862, 0.942, 16.093], [1.237, 5.763, 13.48], [1.563, 6.036, 6.885], [8.615, 6.15, 10.266], [0.174, 0.589, 10.87], [9.256, 2.443, 7.439], [2.486, 1.594, 8.878], [10.517, 7.55, 14.999], [8.118, 1.306, 7.328], [9.568, 0.531, 9.695], [4.92, 5.92, 12.427], [5.619, 5.34, 8.425], [3.708, 1.108, 11.05], [2.855, 0.376, 9.886], [0.963, 1.181, 16.183], [3.418, 9.474, 7.408], [2.006, 8.432, 13.406], [8.483, 7.932, 8.353], [0.29, 4.628, 11.265], [4.455, 5.193, 5.857], [5.246, 6.572, 5.495], [1.819, 4.564, 6.222], [3.616, 2.662, 11.549], [4.248, 5.209, 7.515], [4.347, 1.948, 14.246], [1.023, 3.494, 10.331], [9.829, 3.687, 13.611], [9.912, 0.08, 12.213], [0.328, 7.123, 8.818], [7.155, 4.675, 12.054], [1.36, 7.204, 14.246], [0.613, 2.119, 11.065], [0.644, 3.569, 8.726], [4.739, 2.2, 7.571], [10.146, 8.079, 6.443], [4.772, 8.794, 6.832], [8.371, 6.782, 11.723], [6.522, 4.073, 7.906], [7.016, 1.912, 6.294], [3.622, 9.763, 9.011], [6.17, 6.789, 7.953], [7.513, 10.167, 11.017], [5.922, 2.996, 6.815], [5.887, 7.631, 6.58], [8.035, 0.969, 10.158], [8.675, 8.676, 6.927], [5.894, 2.254, 13.998], [8.685, 10.321, 6.976], [2.613, 3.612, 10.687], [0.257, 4.085, 6.118], [2.465, 3.141, 6.743], [9.209, 6.036, 12.911], [2.119, 8.528, 7.261], [7.323, 1.287, 8.742], [10.026, 3.853, 7.572], [3.101, 0.407, 6.675], [5.366, 3.873, 5.555], [5.685, 4.817, 11.463], [0.922, 7.451, 7.324], [8.592, 9.617, 12.1], [8.043, 2.171, 11.187], [9.201, 5.213, 7.972], [10.458, 4.998, 12.799], [5.468, 5.426, 9.991], [3.167, 1.871, 7.423], [7.318, 8.254, 6.089], [9.812, 2.011, 22.024], [8.457, 9.015, 23.484], [3.206, 5.51, 23.494], [8.456, 5.51, 23.486], [9.824, 5.51, 22.017], [7.155, 3.758, 23.123], [9.824, 9.012, 22.015], [9.484, 5.74, 19.952], [7.795, 8.54, 15.701], [8.082, 4.371, 15.206], [1.91, 7.26, 23.124], [7.162, 7.261, 23.115], [1.862, 8.479, 18.854], [8.398, 0.275, 21.534], [6.007, 2.013, 23.552], [2.382, 2.237, 16.959], [7.641, 7.141, 19.561], [3.148, 3.753, 21.543], [9.574, 3.988, 17.874], [1.902, 0.263, 23.131], [7.876, 9.53, 13.559], [4.525, 8.284, 16.192], [9.174, 8.198, 11.652], [3.667, 6.392, 17.422], [6.451, 8.798, 17.19], [0.754, 2.011, 23.553], [5.677, 3.758, 21.739], [5.509, 1.837, 17.914], [2.592, 4.064, 19.441], [4.572, 5.511, 22.021], [0.428, 3.758, 21.741], [6.016, 5.516, 23.544], [4.002, 0.346, 14.302], [9.701, 8.928, 19.893], [3.161, 7.263, 21.54], [5.676, 0.265, 21.739], [4.56, 2.012, 22.03], [1.498, 3.989, 17.609], [3.082, 0.307, 19.448], [4.272, 5.443, 19.871], [6.018, 9.009, 23.545], [4.239, 9.097, 19.921], [5.687, 7.262, 21.727], [8.643, 7.322, 17.931], [7.155, 0.264, 23.122], [1.762, 5.919, 19.614], [4.572, 9.012, 22.023], [3.706, 8.952, 14.26], [3.198, 2.014, 23.512], [3.414, 7.34, 19.38], [8.399, 3.752, 21.535], [8.478, 3.598, 19.375], [0.765, 5.514, 23.548], [2.034, 2.052, 19.205], [3.206, 9.014, 23.495], [9.604, 1.992, 19.982], [0.428, 0.265, 21.74], [3.147, 0.274, 21.544], [5.436, 5.215, 18.024], [0.25, 6.046, 17.367], [1.904, 3.758, 23.13], [8.449, 2.013, 23.503], [4.62, 1.562, 19.818], [0.439, 7.262, 21.731], [6.63, 5.764, 16.377], [8.412, 7.263, 21.53], [8.593, 0.242, 19.338], [0.223, 7.163, 18.993], [5.778, 7.252, 18.536], [0.764, 9.008, 23.546], [3.318, 2.609, 13.142], [6.991, 5.12, 19.307], [9.065, 6.467, 15.949], [7.202, 9.237, 19.074], [5.04, 8.149, 13.2], [9.538, 3.598, 15.061], [10.449, 4.428, 15.746], [7.061, 4.468, 16.113], [7.646, 2.929, 13.03], [0.208, 4.577, 17.184], [4.106, 3.572, 18.147], [8.395, 9.438, 14.807], [2.695, 7.139, 15.35], [9.457, 10.199, 15.16], [6.144, 0.182, 17.029], [3.627, 0.719, 17.598], [6.451, 3.541, 16.959], [9.205, 2.264, 15.413], [5.609, 7.094, 12.562], [3.623, 7.227, 16.352], [7.229, 1.941, 19.017], [3.854, 2.564, 15.689]]}, "run_times": ["melt and quench of 2 cells with the learned potential PET-MAD, 64 runs (164 atoms): 1,990 to 3,538 s each on 4 vCPUs (AMD EPYC, Intel Xeon).", "r²SCAN relaxation, 128 runs (164 atoms): 103 to 1,039 s each on 16 vCPUs (AMD EPYC, Intel Xeon).", "HSE06 single point, 4 runs (164 atoms): 439 to 869 s each on 16 vCPUs (AMD EPYC, Intel Xeon)."]}